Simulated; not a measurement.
{"formula": "Cu2ZrIn", "space_group": "Fm-3m", "property": "core-level shift in X-ray photoemission", "of": {"line": "Cu 2p", "reference": "copper, in space group 225"}, "method": {"name": "r²SCAN without spin–orbit coupling, with a core electron lifted to the Fermi level on one atom in a supercell of 32 atoms, and the valence electrons relaxed (ΔSCF). Our own script subtracts the reference crystal's result", "program": "VASP 6.6.1", "known_error": "In our tests on 43 lines of metals it missed the measured shifts by 0.3 eV on average, and Pd's and Pt's in intermetallics were about 0.6 too high."}, "notes": ["A positive shift is a higher binding energy than the reference's. The initial-state part is from the level's depth in the ground state, and the screening part is positive where the hole is screened less well than in the reference. Satellites, vibrations and surfaces are left out.", "The level's depth is from the crystal's own cell, and the screening part from two runs of the supercell with the same settings, with the hole and without. There the hole's atom is a species of its own, and the others may have softer PAW files.", "The reference was calculated at its measured structure."], "structure": {"cell": {"a": 6.386}, "sites": [["Cu", "8c", 0.25, 0.25, 0.25], ["Zr", "4a", 0, 0, 0], ["In", "4b", 0.5, 0.5, 0.5]], "relaxed_in": "r²SCAN", "starting_structure": "a measured one from the Crystallography Open Database"}, "values": {"binding_energy_from_the_fermi_level_eV": 933.58, "binding_energy_shift_eV": 0.88, "initial_state_part_eV": 0.84, "screening_part_eV": 0.03, "counted_from": "the Fermi level", "reference_counted_from": "the Fermi level"}, "ground_state": {"method": "r²SCAN", "program": "our DFT code", "energy_above_hull_meV_per_atom": 0, "magnetic_order": "none"}, "run_times": {"this_property": ["VASP, r²SCAN ground state with its core levels, 2 runs: 18 s (1 atom, 26×26×26 k-mesh) and 52 s (4 atoms, 15×15×15 k-mesh) on 16 vCPUs (AMD EPYC).", "VASP, r²SCAN ΔSCF core-level binding energy from a ground state and a core-hole run, 2 runs (4×4×4 k-mesh): 3.9 min (27 atoms) and 7.7 min (32 atoms) on 16 vCPUs (AMD EPYC).", "Together these used 3.4 vCPU-hours.", "Its runs, timed or not, include those on its reference."]}}